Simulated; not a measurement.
{"formula": "FeSeS", "space_group": "Pmn2_1", "property": "large polarons", "method": {"name": "r²SCAN, by Fröhlich's model and Feynman's solution of it, from the band masses, the Born charges and the vibrations at Γ", "program": "dft", "known_error": "In our tests on six simple semiconductors and halides, the electrons' coupling lay within 20% of the value that follows from measurements in five (listed by Devreese, arXiv:cond-mat/0004497) and was half of it in CuCl (whose measured phonon we took from memory), and holes, edges of d or f bands and compounds of Pb, Bi or Po weren't tested."}, "notes": ["Spin–orbit coupling is left out. Where an edge is made of the levels of Se, other than s levels, it can change that carrier's mass severalfold, and the other values change with the mass.", "Masses are in electron masses, at the polar phonons' energy from each band edge, and α is the Fröhlich coupling. The model leaves out short-range forces, which can trap a carrier whatever its α.", "Here k is in the reciprocal vectors of the cell that is given."], "caution": "Some of these results are doubtful; see the notes after them.", "values": {"electron_frohlich_coupling": null, "electron_polaron_binding_meV": null, "electron_polaron_mass_m_e": null, "hole_frohlich_coupling": 0.195, "hole_polaron_binding_meV": 8.9, "hole_polaron_mass_m_e": 0.87, "mean_longitudinal_polar_phonon_meV": 45}, "structure": {"cell": {"a": 3.482, "b": 5.588, "c": 4.611}, "sites": [["Fe", "2a", 0, 0.2378, 0], ["Se", "2a", 0, 0.6264, 0.201], ["S", "2a", 0, 0.8806, 0.785]], "relaxed_in": "r²SCAN", "starting_structure": "a calculated one from the Open Quantum Materials Database"}, "ground_state": {"method": "r²SCAN", "program": "dft", "energy_above_hull_meV_per_atom": 32, "magnetic_order": "none"}, "notes_on_the_results": {"notes": ["ε∞ is 16.92 and ε₀ is 21.2, and 1/ε∞ − 1/ε₀, as a mean over directions, is 0.0118. The longitudinal polar modes that screen most lie between 34 and 53 meV.", "Electrons, at a point near k = (0.48, 0.5, 0): the conductivity mass is 2.1, and α uses ⟨√m⟩² = 2.1, over 2 bands. Summed over the polar modes, α is 0.29, and with a mean phonon of 45 meV the length √(ħ/2mω) is 6.4 Å. The polaron is bound by 13.4 meV, and its mass is 2.2. By direction and band, the masses run from about 0.95 to 3.3 or more, so one mass stands for them only roughly. None of these numbers for the electrons counts as a value, since in r²SCAN another valley at the zone-boundary point k = (0, 0.5, 0), or a flat stretch of the band, lies within 0.05 eV of their edge, and the model leaves that out.", "Holes, at a point near k = (0, 0, 0.38): the conductivity mass is 0.84, and α uses ⟨√m⟩² = 0.90. Summed over the polar modes, α is 0.19, and with a mean phonon of 46 meV the length √(ħ/2mω) is 9.6 Å. The polaron is bound by 8.9 meV, and its mass is 0.87. By direction and band, the masses run from about 0.47 to 1.4 or more, so one mass stands for them only roughly.", "With so narrow a calculated gap, ε∞ and a light band's mass can be far off, and the polarons' values with them.", "The remaining notes are on the crystal's structure and ground state.", "Another structure of this formula, one from Alexandria in space group P2_1/c, lies 5 meV per atom below the crystal.", "At its size, the gap in r²SCAN is typically 20 to 40% too narrow, by our tests, and can be under half the real one."]}, "run_times": {"this_property": ["r²SCAN DFPT Γ-point phonons, permittivity and Born charges with their ground state (6 atoms, 240 k-points, further k-points of its own for the field's response): 18 s on 16 vCPUs (AMD EPYC).", "r²SCAN single point with band energies, 8 runs (6 atoms, 96 k-points): from 6 s (bands at 1 k-point) to 14 s (bands at 106 k-points) on 4 vCPUs (AMD EPYC), summing to 67 s.", "Together these used 9.3 vCPU-minutes."]}}